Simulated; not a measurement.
{"material": "V₃Si on CdSe(000-1)", "family": "semiconductors under one contact", "design": {"semiconductor": "CdSe", "face": "(000-1)", "contact": "V3Si"}, "name": "V₃Si on CdSe(000-1)", "semiconductor": "CdSe", "semiconductor_face": "(000-1)", "contact": "V3Si", "contact_structure": "A15", "contact_space_group": "Pm-3n", "spin": "none, so any magnetic order is left out", "terminating_element": null, "segregated_element": null, "method": "Periodic cells of alternating semiconductor and contact, each with two interfaces and its own orientation of the contact, which takes the strain. The learned potential PET-MAD chose each cell's endings and arrangement. Our DFT code then relaxed all but the semiconductor's middle in r²SCAN (PAW, 480 eV). A barrier joins r²SCAN's Fermi level to the bulk's HSE06 band edges through the electrostatic potential in that middle, with spin–orbit coupling in the valence edge. It is the named face's, and the interface energy is the mean of that face's and the opposite one's. The interface energy is against the bulk semiconductor and the strained contact, whose strain energy is the learned potential's, at the chemical potentials given, which are in the middle of any range that is left free, and against the pure element for any added atoms. That with no reservoir has each cell at the potentials that favour it least, of those that the two crystals allow. A relaxation has settled once its forces are under 0.12 eV/Å and the next step promises under 0.03 eV, or once they are under 0.35 eV/Å and two steps have gained under 0.03 eV.", "check_against_measurements": {"summary": "The calculated electron barriers were compared with 84 published values, for cleanly laid metals and a few silicides on 16 semiconductors, and their difference between two semiconductors under one contact was 0.42 eV off (root mean square), or 0.38 eV without two partly finished cases. Diamond, SiC, GaN and ZnO were then set aside, as their barriers had been 0.6 to 1.2 eV off in separate checks of changing the contact, and on the other eleven it was 0.30 eV off, against 0.58 eV for predicting none, with barriers that were 0.16 eV too low on average, and nearly 0.4 eV on ZnS, ZnTe and CdTe. The difference between two contacts on one III–V crystal was worse than predicting none, and so was that between two nitrides or other such compounds on Si or Ge. On Ge, counting a later comparison, six of the seven contacts that were calculated under 0.35 eV measure 0.49 to 0.60. The ordered alloys, InAs, GaSb, AlSb, AlP, BP, BAs, BeTe, CdSe, the polar faces of CdS, compound contacts on any of these but Si and Ge, hole barriers, interface energies and the effect of changing the face are unchecked.", "properties": {"electron barrier": {"bar": "missed, with an error in a change of 0.42 eV, against a bar of 0.40 and 1.50 for predicting no change, once two partly finished cases are counted", "least_change_taken_as_resolved": "0.45 eV"}}, "failed": {"a barrier's change between two contacts on one III–V crystal": "an error in a change of 0.22 eV, against a bar of 0.40 and 0.17 for predicting no change", "a barrier's change between two nitrides or other such compounds on Si or Ge": "an error in a change of 0.36 eV, against a bar of 0.40 and 0.26 for predicting no change"}}, "notes": ["with one cell, the barrier is that of the arrangement found, and another search could give a different one", "on this polar face the barrier is rough, as the potential's slope in the semiconductor's middle is followed in a straight line to the face", "every interface is clean and at 0 K; the search lets the outer 3 to 4 Å of each crystal mix, which for a reactive metal can take up most or all of the contact, as that may be only 11 Å thick", "the search is short and can miss the lowest arrangement, and the barriers have no image lowering or band bending", "the k-mesh is shifted to leave out the zone's centre, so states at a band's very edge aren't sampled; a negative barrier means that the Fermi level lies in the band, and its size is rough", "VASP supplied the band edges' small steps from the k-mesh to the true extrema, and the spin–orbit shift", "the search could add or remove outer atoms, so the element that meets the contact needn't be the one that usually ends this face"], "caution": "Some of these results are doubtful; see the notes after them.", "electron_barrier_eV": 0.02, "hole_barrier_eV": 1.4, "hse06_band_gap_eV": 1.41, "interface_energy_J_per_m2": 0.58, "interface_energy_with_no_reservoir_J_per_m2": 1.27, "values_are": "means over the cells", "cells_without_a_result": 0, "barrier_standard_error_eV": 0.14, "barrier_standard_error_is": "from the 0.14 eV by which such a contact's cells usually scatter", "chemical_potentials_against_the_elements_eV": {"Cd": -0.76, "Se": -0.76, "V": -0.34, "Si": -1.01}, "cells": [{"contact_face": "(111)", "contact_strains_percent": [0.4, 0.4], "area_angstrom2": 114.5, "formula": "Cd49Se58Si30V99", "electron_barrier_eV": 0.02, "hole_barrier_eV": 1.4, "interface_energy_J_per_m2": 0.58, "rough_electron_barrier_at_the_opposite_face_eV": -0.32, "depth_of_the_deepest_atom_whose_bonding_differs_from_the_bulks_angstrom": 4.1, "k_mesh": [4, 4, 1], "largest_force_eV_per_angstrom": 0.088, "relaxation_settled": true, "thickest_mixed_layer_angstrom": 0.0, "contact_atoms": 129, "contact_atoms_over_3.6_angstrom_from_the_semiconductors": 87, "structure_from_the_learned_potential": {"lattice_angstrom": [[8.692, 7.528, 0.0], [-10.865, 3.764, 0.0], [-2.433, -1.207, 40.97]], "species": ["V", "V", "V", "V", "V", "V", "V", "V", "V", "Si", "Si", "Si", "V", "V", "V", "V", "V", "V", "V", "V", "V", "Si", "Si", "Si", "V", "V", "V", "V", "V", "V", "V", "V", "V", "Se", "Se", "Se", "Se", "Se", "Se", "Se", "Se", "Se", "Cd", "Cd", "Cd", "Cd", "Cd", "Cd", "Cd", "Se", "Se", "Se", "Se", "Se", "Se", "Se", "Cd", "Cd", "Cd", "Cd", "Cd", "Cd", "Cd", "Se", "Se", "Se", "Se", "Se", "Se", "Se", "Cd", "Cd", "Cd", "Cd", "Cd", "Cd", "Cd", "Se", "Se", "Se", "Se", "Se", "Se", "Se", "Cd", "Cd", "Cd", "Cd", "Cd", "Cd", "Cd", "Se", "Se", "Se", "Se", "Se", "Se", "Se", "Cd", "Cd", "Cd", "Cd", "Cd", "Cd", "Cd", "Se", "Se", "Se", "Se", "Se", "Se", "Se", "Cd", "Cd", "Cd", "Cd", "Cd", "Cd", "Cd", "Se", "Se", "Se", "Se", "Se", "Se", "Se", "Cd", "Cd", "Cd", "Cd", "Cd", "Cd", "Se", "Cd", "Se", "Se", "Se", "Se", "Se", "Se", "V", "V", "V", "V", "V", "V", "V", "V", "V", "Si", "Si", "Si", "V", "V", "V", "V", "V", "V", "V", "V", "V", "Si", "Si", "Si", "V", "V", "V", "V", "V", "V", "V", "V", "V", "Si", "Si", "Si", "V", "V", "V", "V", "V", "V", "V", "V", "V", "Si", "Si", "Si", "V", "V", "V", "V", "V", "V", "V", "V", "V", "Si", "Si", "Si", "V", "V", "V", "V", "V", "V", "V", "V", "V", "Si", "Si", "Si", "V", "V", "V", "V", "V", "V", "V", "V", "V", "Si", "Si", "Si", "V", "V", "V", "V", "V", "V", "V", "V", "V", "Si", "Si", "Si"], "cartesian_positions_angstrom": [[0.378, 7.457, -16.154], [-2.428, 8.441, -16.162], [-0.176, 10.378, -16.164], [-2.354, 4.109, -16.149], [4.086, 9.698, -16.161], [6.889, 8.719, -16.159], [-6.146, 6.202, -16.168], [-8.954, 7.183, -16.153], [-6.7, 9.12, -16.162], [2.881, 7.506, -15.422], [-3.648, 6.257, -15.422], [-10.165, 4.992, -15.422], [-2.724, 10.416, -14.801], [-1.196, 6.206, -14.794], [1.7, 9.648, -14.788], [5.331, 7.476, -14.799], [-4.907, 4.162, -14.788], [-0.48, 3.378, -14.793], [-4.842, 8.396, -14.802], [1.613, 5.409, -14.792], [-7.719, 4.949, -14.788], [-0.733, 8.762, -14.429], [-2.927, 2.497, -14.42], [-7.265, 7.495, -14.429], [7.694, 8.69, -13.444], [3.65, 9.014, -13.428], [-2.755, 4.842, -13.429], [3.779, 6.065, -13.445], [1.205, 7.444, -13.43], [-5.338, 6.176, -13.426], [-0.56, 11.099, -13.429], [-2.853, 7.767, -13.449], [-9.373, 6.476, -13.43], [-4.369, 10.014, -12.932], [-6.54, 3.742, -12.909], [-0.025, 4.998, -12.914], [-2.853, 2.519, -11.968], [-7.326, 7.544, -11.969], [-0.752, 8.701, -11.977], [2.947, 7.48, -11.619], [-10.216, 4.951, -11.623], [-3.656, 6.335, -11.623], [-2.133, 3.684, -9.54], [-0.063, 7.546, -9.54], [8.728, 7.565, -9.213], [4.293, 7.548, -9.216], [-4.317, 7.481, -9.207], [2.236, 3.834, -9.511], [-6.506, 3.78, -8.768], [-8.666, 5.146, -8.398], [4.391, 5.012, -8.451], [-4.233, 4.939, -8.394], [-2.164, 8.817, -8.452], [-2.199, 1.236, -8.451], [0.004, 5.026, -8.668], [2.057, 8.754, -8.397], [-8.692, 5.018, -5.757], [4.346, 5.018, -5.757], [-4.346, 5.018, -5.757], [-2.173, 8.782, -5.757], [-2.173, 1.255, -5.757], [0.0, 5.018, -5.757], [2.173, 8.782, -5.757], [-6.519, 3.764, -4.877], [-4.346, 7.528, -4.877], [-2.173, 3.764, -4.877], [0.0, 7.528, -4.877], [0.0, 0.0, -4.877], [2.173, 3.764, -4.877], [4.346, 7.528, -4.877], [-6.519, 3.764, -2.212], [-4.346, 7.528, -2.212], [-2.173, 3.764, -2.212], [0.0, 7.528, -2.212], [0.0, 0.0, -2.212], [2.173, 3.764, -2.212], [4.346, 7.528, -2.212], [-8.692, 5.018, -1.332], [4.346, 5.018, -1.332], [-4.346, 5.018, -1.332], [-2.173, 8.782, -1.332], [-2.173, 1.255, -1.332], [0.0, 5.018, -1.332], [2.173, 8.782, -1.332], [-8.692, 5.018, 1.332], [4.346, 5.018, 1.332], [-4.346, 5.018, 1.332], [-2.173, 8.782, 1.332], [-2.173, 1.255, 1.332], [0.0, 5.018, 1.332], [2.173, 8.782, 1.332], [-6.519, 3.764, 2.212], [-4.346, 7.528, 2.212], [-2.173, 3.764, 2.212], [0.0, 7.528, 2.212], [0.0, 0.0, 2.212], [2.173, 3.764, 2.212], [4.346, 7.528, 2.212], [-6.519, 3.764, 4.877], [-4.346, 7.528, 4.877], [-2.173, 3.764, 4.877], [0.0, 7.528, 4.877], [0.0, 0.0, 4.877], [2.173, 3.764, 4.877], [4.346, 7.528, 4.877], [-8.692, 5.018, 5.757], [4.346, 5.018, 5.757], [-4.346, 5.018, 5.757], [-2.173, 8.782, 5.757], [-2.173, 1.255, 5.757], [0.0, 5.018, 5.757], [2.173, 8.782, 5.757], [-8.767, 4.919, 8.377], [4.393, 5.0, 8.438], [-4.411, 5.062, 8.418], [-2.086, 8.717, 8.396], [-2.229, 1.192, 8.345], [0.073, 5.077, 8.41], [2.103, 8.778, 8.426], [-2.162, 3.769, 9.042], [2.192, 3.676, 9.229], [-0.089, -0.021, 9.319], [4.302, 7.548, 9.318], [-4.278, 7.565, 9.344], [-6.533, 3.762, 9.382], [-0.025, 7.475, 9.539], [-2.155, 3.006, 11.483], [0.121, 1.043, 11.762], [2.251, 2.899, 11.757], [4.504, 8.468, 11.812], [-6.049, 3.043, 11.907], [-3.621, 8.148, 11.913], [-0.217, 10.14, 12.176], [-0.772, 7.329, 12.22], [4.339, 4.891, 12.222], [-3.733, 5.188, 12.492], [0.011, 4.585, 12.886], [2.135, 7.054, 12.955], [6.904, 7.328, 13.538], [-6.545, 5.309, 13.532], [-3.824, 3.098, 13.889], [-1.882, 9.433, 13.997], [-8.782, 4.261, 14.047], [2.373, 4.662, 14.062], [-1.163, 2.559, 14.041], [4.42, 6.63, 14.094], [0.959, 8.994, 14.105], [-1.982, 5.425, 14.123], [-5.6, 7.668, 14.201], [-3.19, 7.533, 14.963], [3.402, 8.85, 14.963], [1.165, 2.549, 15.041], [-4.456, 5.256, 15.172], [-6.702, 3.499, 15.304], [-0.6, 7.616, 15.354], [-0.082, 0.25, 15.38], [-2.74, 1.294, 15.39], [2.084, 6.582, 15.399], [-0.127, 4.753, 15.403], [6.33, 5.919, 15.481], [-7.205, 6.421, 15.532], [-2.446, 3.77, 15.991], [-0.294, 10.071, 16.024], [4.032, 5.069, 16.106], [1.675, 8.507, 16.739], [-4.786, 2.917, 16.731], [-4.84, 7.173, 16.765], [-2.041, 6.256, 16.753], [-2.615, 9.131, 16.771], [4.458, 7.532, 16.786], [1.7, 4.174, 16.809], [-0.52, 2.183, 16.8], [-8.594, 4.987, 16.803], [0.444, 6.322, 17.416], [-6.077, 5.026, 17.376], [6.96, 7.528, 17.421], [-7.339, 2.865, 18.072], [5.703, 5.345, 18.113], [-0.823, 4.113, 18.079], [-10.076, 3.777, 18.092], [2.964, 6.318, 18.121], [-3.55, 5.019, 18.048], [-0.815, 8.492, 18.09], [3.529, 3.452, 18.124], [-2.984, 2.214, 18.068], [1.158, 2.532, 18.78], [3.342, 8.83, 18.75], [-3.178, 7.534, 18.756], [-2.814, 10.048, 19.45], [1.527, 5.047, 19.458], [-4.987, 3.8, 19.429], [-7.708, 4.723, 19.446], [5.322, 7.243, 19.451], [-1.192, 5.98, 19.444], [0.993, 7.879, 19.451], [-5.53, 6.602, 19.442], [-1.193, 1.59, 19.449], [-0.28, 10.062, 20.119], [4.062, 5.044, 20.128], [-2.46, 3.79, 20.106], [2.796, 2.848, 20.793], [-3.726, 1.599, 20.784], [-1.552, 7.867, 20.784], [0.075, 3.79, 20.794], [-6.434, 2.533, 20.784], [-4.264, 8.8, 20.789], [0.624, 0.963, 20.795], [2.799, 7.251, 20.789], [-3.719, 5.983, 20.786], [0.439, 6.303, 21.462], [-6.077, 5.04, 21.46], [6.958, 7.55, 21.462], [-1.372, 2.532, 22.13], [0.806, 8.808, 22.134], [-5.712, 7.546, 22.136], [2.426, 4.732, 22.138], [-4.086, 3.476, 22.13], [-1.915, 9.746, 22.136], [-8.427, 4.103, 22.137], [4.609, 6.617, 22.139], [-1.909, 5.355, 22.134], [1.161, 2.533, 22.822], [3.338, 8.814, 22.824], [-3.177, 7.549, 22.822], [2.079, 6.608, 23.484], [-4.44, 5.347, 23.483], [-0.098, 0.329, 23.484], [-0.636, 7.562, 23.486], [-7.16, 6.309, 23.483], [-2.811, 1.29, 23.486], [-0.112, 4.732, 23.486], [-6.629, 3.479, 23.486], [6.411, 5.983, 23.485], [-0.283, 10.062, 24.178], [4.063, 5.045, 24.176], [-2.456, 3.788, 24.178]]}, "structure_relaxed_in_r2scan": {"lattice_angstrom": [[8.692, 7.528, 0.0], [-10.865, 3.764, 0.0], [-2.436, -1.206, 40.96]], "species": ["V", "V", "V", "V", "V", "V", "V", "V", "V", "Si", "Si", "Si", "V", "V", "V", "V", "V", "V", "V", "V", "V", "Si", "Si", "Si", "V", "V", "V", "V", "V", "V", "V", "V", "V", "Se", "Se", "Se", "Se", "Se", "Se", "Se", "Se", "Se", "Cd", "Cd", "Cd", "Cd", "Cd", "Cd", "Cd", "Se", "Se", "Se", "Se", "Se", "Se", "Se", "Cd", "Cd", "Cd", "Cd", "Cd", "Cd", "Cd", "Se", "Se", "Se", "Se", "Se", "Se", "Se", "Cd", "Cd", "Cd", "Cd", "Cd", "Cd", "Cd", "Se", "Se", "Se", "Se", "Se", "Se", "Se", "Cd", "Cd", "Cd", "Cd", "Cd", "Cd", "Cd", "Se", "Se", "Se", "Se", "Se", "Se", "Se", "Cd", "Cd", "Cd", "Cd", "Cd", "Cd", "Cd", "Se", "Se", "Se", "Se", "Se", "Se", "Se", "Cd", "Cd", "Cd", "Cd", "Cd", "Cd", "Cd", "Se", "Se", "Se", "Se", "Se", "Se", "Se", "Cd", "Cd", "Cd", "Cd", "Cd", "Cd", "Se", "Cd", "Se", "Se", "Se", "Se", "Se", "Se", "V", "V", "V", "V", "V", "V", "V", "V", "V", "Si", "Si", "Si", "V", "V", "V", "V", "V", "V", "V", "V", "V", "Si", "Si", "Si", "V", "V", "V", "V", "V", "V", "V", "V", "V", "Si", "Si", "Si", "V", "V", "V", "V", "V", "V", "V", "V", "V", "Si", "Si", "Si", "V", "V", "V", "V", "V", "V", "V", "V", "V", "Si", "Si", "Si", "V", "V", "V", "V", "V", "V", "V", "V", "V", "Si", "Si", "Si", "V", "V", "V", "V", "V", "V", "V", "V", "V", "Si", "Si", "Si", "V", "V", "V", "V", "V", "V", "V", "V", "V", "Si", "Si", "Si"], "cartesian_positions_angstrom": [[0.384, 7.45, -16.15], [-2.439, 8.438, -16.142], [-0.172, 10.392, -16.154], [-2.346, 4.119, -16.147], [4.076, 9.696, -16.148], [6.903, 8.71, -16.149], [-6.136, 6.193, -16.153], [-8.962, 7.187, -16.144], [-6.695, 9.135, -16.147], [2.882, 7.508, -15.481], [-3.642, 6.254, -15.481], [-10.159, 4.995, -15.482], [-2.713, 10.417, -14.771], [-1.194, 6.21, -14.774], [1.695, 9.642, -14.771], [5.33, 7.48, -14.767], [-4.895, 4.16, -14.771], [-0.478, 3.373, -14.774], [-4.842, 8.388, -14.769], [1.621, 5.412, -14.776], [-7.717, 4.955, -14.766], [-0.721, 8.764, -14.415], [-2.927, 2.501, -14.412], [-7.264, 7.488, -14.415], [7.742, 8.712, -13.488], [3.644, 8.959, -13.473], [-2.771, 4.873, -13.466], [3.753, 6.095, -13.489], [1.254, 7.448, -13.465], [-5.279, 6.191, -13.47], [-0.592, 11.135, -13.475], [-2.855, 7.718, -13.493], [-9.392, 6.438, -13.468], [-4.359, 10.019, -12.906], [-6.531, 3.745, -12.897], [-0.016, 5.001, -12.907], [-2.837, 2.556, -11.91], [-7.348, 7.536, -11.913], [-0.72, 8.678, -11.917], [2.96, 7.467, -11.619], [-10.227, 4.949, -11.623], [-3.644, 6.344, -11.622], [-2.127, 3.675, -9.532], [-0.082, 7.538, -9.53], [8.739, 7.542, -9.236], [4.309, 7.562, -9.246], [-4.347, 7.477, -9.24], [2.233, 3.844, -9.517], [-6.513, 3.771, -8.77], [-8.665, 5.142, -8.386], [4.391, 5.032, -8.421], [-4.243, 4.933, -8.383], [-2.193, 8.805, -8.42], [-2.181, 1.218, -8.419], [0.003, 5.02, -8.619], [2.058, 8.749, -8.387], [-8.692, 5.018, -5.757], [4.346, 5.018, -5.757], [-4.346, 5.018, -5.757], [-2.173, 8.782, -5.757], [-2.173, 1.255, -5.757], [0.0, 5.018, -5.757], [2.173, 8.782, -5.757], [-6.519, 3.764, -4.877], [-4.346, 7.528, -4.877], [-2.173, 3.764, -4.877], [0.0, 7.528, -4.877], [0.0, 0.0, -4.877], [2.173, 3.764, -4.877], [4.346, 7.528, -4.877], [-6.519, 3.764, -2.212], [-4.346, 7.528, -2.212], [-2.173, 3.764, -2.212], [0.0, 7.528, -2.212], [0.0, 0.0, -2.212], [2.173, 3.764, -2.212], [4.346, 7.528, -2.212], [-8.692, 5.018, -1.332], [4.346, 5.018, -1.332], [-4.346, 5.018, -1.332], [-2.173, 8.782, -1.332], [-2.173, 1.255, -1.332], [0.0, 5.018, -1.332], [2.173, 8.782, -1.332], [-8.692, 5.018, 1.332], [4.346, 5.018, 1.332], [-4.346, 5.018, 1.332], [-2.173, 8.782, 1.332], [-2.173, 1.255, 1.332], [0.0, 5.018, 1.332], [2.173, 8.782, 1.332], [-6.519, 3.764, 2.212], [-4.346, 7.528, 2.212], [-2.173, 3.764, 2.212], [0.0, 7.528, 2.212], [0.0, 0.0, 2.212], [2.173, 3.764, 2.212], [4.346, 7.528, 2.212], [-6.519, 3.764, 4.877], [-4.346, 7.528, 4.877], [-2.173, 3.764, 4.877], [0.0, 7.528, 4.877], [0.0, 0.0, 4.877], [2.173, 3.764, 4.877], [4.346, 7.528, 4.877], [-8.692, 5.018, 5.757], [4.346, 5.018, 5.757], [-4.346, 5.018, 5.757], [-2.173, 8.782, 5.757], [-2.173, 1.255, 5.757], [0.0, 5.018, 5.757], [2.173, 8.782, 5.757], [-8.755, 4.938, 8.394], [4.393, 5.012, 8.459], [-4.425, 5.045, 8.441], [-2.093, 8.714, 8.412], [-2.209, 1.193, 8.359], [0.07, 5.072, 8.429], [2.105, 8.783, 8.443], [-2.168, 3.768, 9.034], [2.2, 3.694, 9.222], [-0.068, -0.026, 9.302], [4.311, 7.553, 9.298], [-4.29, 7.55, 9.313], [-6.547, 3.757, 9.39], [-0.02, 7.478, 9.515], [-2.164, 2.996, 11.501], [0.117, 1.074, 11.78], [2.291, 2.88, 11.788], [4.491, 8.46, 11.837], [-6.085, 3.016, 11.977], [-3.59, 8.184, 11.892], [-0.229, 10.126, 12.172], [-0.794, 7.306, 12.229], [4.37, 4.912, 12.21], [-3.695, 5.174, 12.507], [0.001, 4.542, 12.914], [2.124, 7.023, 12.93], [6.913, 7.37, 13.547], [-6.496, 5.334, 13.549], [-3.839, 3.095, 13.9], [-1.855, 9.422, 14.007], [-8.764, 4.208, 14.066], [2.372, 4.696, 14.092], [-1.167, 2.544, 14.037], [4.41, 6.632, 14.096], [0.966, 8.993, 14.125], [-1.958, 5.44, 14.169], [-5.609, 7.744, 14.218], [-3.208, 7.543, 14.989], [3.39, 8.855, 15.006], [1.174, 2.526, 15.049], [-4.437, 5.258, 15.177], [-6.712, 3.509, 15.31], [-0.631, 7.592, 15.357], [-0.058, 0.246, 15.39], [-2.75, 1.295, 15.398], [2.094, 6.602, 15.397], [-0.106, 4.732, 15.408], [6.322, 5.932, 15.472], [-7.2, 6.422, 15.536], [-2.438, 3.767, 16.029], [-0.285, 10.055, 16.064], [4.019, 5.077, 16.157], [1.652, 8.51, 16.757], [-4.777, 2.939, 16.739], [-4.867, 7.191, 16.777], [-2.043, 6.25, 16.758], [-2.604, 9.162, 16.773], [4.473, 7.521, 16.79], [1.71, 4.177, 16.805], [-0.528, 2.191, 16.801], [-8.584, 4.974, 16.804], [0.45, 6.322, 17.435], [-6.075, 5.039, 17.403], [6.962, 7.536, 17.438], [-7.308, 2.877, 18.075], [5.727, 5.366, 18.118], [-0.794, 4.123, 18.086], [-10.093, 3.794, 18.096], [2.948, 6.329, 18.128], [-3.567, 5.035, 18.045], [-0.828, 8.468, 18.086], [3.521, 3.435, 18.121], [-2.978, 2.201, 18.047], [1.162, 2.526, 18.782], [3.348, 8.833, 18.754], [-3.178, 7.54, 18.751], [-2.81, 10.044, 19.451], [1.531, 5.032, 19.463], [-4.985, 3.795, 19.431], [-7.717, 4.716, 19.45], [5.309, 7.239, 19.447], [-1.215, 5.981, 19.44], [1.0, 7.891, 19.449], [-5.526, 6.623, 19.452], [-1.182, 1.6, 19.452], [-0.278, 10.061, 20.116], [4.062, 5.047, 20.126], [-2.46, 3.788, 20.102], [2.81, 2.851, 20.795], [-3.708, 1.599, 20.788], [-1.535, 7.868, 20.784], [0.069, 3.802, 20.795], [-6.443, 2.544, 20.787], [-4.269, 8.815, 20.789], [0.618, 0.95, 20.8], [2.791, 7.238, 20.787], [-3.731, 5.972, 20.777], [0.44, 6.302, 21.462], [-6.076, 5.043, 21.464], [6.959, 7.55, 21.464], [-1.364, 2.533, 22.13], [0.81, 8.803, 22.133], [-5.708, 7.547, 22.135], [2.422, 4.732, 22.141], [-4.094, 3.471, 22.129], [-1.922, 9.743, 22.139], [-8.429, 4.11, 22.138], [4.607, 6.629, 22.143], [-1.916, 5.364, 22.127], [1.167, 2.536, 22.823], [3.34, 8.814, 22.821], [-3.178, 7.55, 22.819], [2.109, 6.607, 23.483], [-4.412, 5.349, 23.483], [-0.068, 0.331, 23.481], [-0.648, 7.586, 23.478], [-7.167, 6.334, 23.48], [-2.82, 1.317, 23.481], [-0.13, 4.71, 23.485], [-6.644, 3.457, 23.481], [6.393, 5.962, 23.482], [-0.282, 10.063, 24.159], [4.065, 5.046, 24.163], [-2.457, 3.792, 24.152]]}}], "notes_on_the_results": {"notes": ["in cell 1 the two interfaces together are rich in the semiconductor's anions, as the search could choose among a face's endings and add atoms; a real contact with fewer to draw on could have another barrier", "at electron barriers under 0.16 eV the Fermi level is inside r²SCAN's own conduction band, whose electrons may hold the barrier up", "the search could add or remove atoms at the chemical potentials given, as if from a reservoir, and the interface energy includes what that gained; had the two crystals been their only source, with pure elements left over, the same cells would give 1.27 J/m², or less if those elements reacted in turn", "the calculated gap is 0.2 to 0.4 eV narrower than the measured one"]}, "run_times": ["structure search with the learned potential PET-MAD (236 atoms): 1,838 s on 16 vCPUs (AMD EPYC).", "r²SCAN relaxation in our DFT code (236 atoms): 548 s on 60 vCPUs (Intel Xeon).", "r²SCAN single point in our DFT code (236 atoms): 2,851 s on 60 vCPUs (Intel Xeon)."]}